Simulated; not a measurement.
{"formula": "Sr2FeUO6", "space_group": "P2_1/c", "property": "a calculation that gave no result", "of": {"calculation": "a slab", "settings": {"faces": 3, "most_electrons": 3000, "hybrid_electrons": 1200, "states": true, "thickness": 12, "hybrid": true}, "face": "(0 0 1)", "cut": "1 of 2"}, "method": {"name": "a slab, for the crystal as relaxed in r²SCAN+U (U = 2.5 eV on Fe and 1 eV on uranium)", "program": "dft"}, "notes": ["The remaining notes are on the crystal's structure and ground state.", "In our tests on oxides, the gap in r²SCAN with a U missed measured ones by 0.5 eV on average, and was about as often too wide as too narrow.", "r²SCAN+U can choose the wrong magnetic order, or give one to a crystal that really has none."], "caution": "The crystal's structure or ground state is in some doubt; see the notes after the results.", "structure": {"cell": {"a": 5.847, "b": 5.932, "c": 9.982, "beta": 125.72}, "sites": [["Sr", "4e", 0.2418, 0.0419, 0.7491], ["Fe", "2a", 0, 0, 0], ["U", "2d", 0.5, 0, 0.5], ["O", "4e", 0.1754, 0.2, 0.4591], ["O", "4e", 0.2581, 0.7171, 0.4576], ["O", "4e", 0.3261, 0.0224, 0.2457]], "relaxed_in": "r²SCAN+U (U = 2.5 eV on Fe and 1 eV on uranium)", "starting_structure": "a calculated one from the Materials Project"}, "ground_state": {"method": "r²SCAN+U", "program": "dft", "energy_above_hull_meV_per_atom": 45, "magnetic_order": "antiferromagnetic"}, "notes_on_the_results": {"notes": ["The slab of (0 0 1) gave no values. A run needed more time or memory than it was given.", "The remaining notes are on the crystal's structure and ground state.", "The crystal lies 45 meV per atom above another structure of this formula, one from the Materials Project in space group P2_1/c too, with much the same sites but 2% smaller in volume.", "The lowest calculated mixture of competing phases rests on the fitted energy of Fe, with which that metal's compounds are usually off by 0.1 eV for each of its atoms, and seldom by over 0.3. Alloys and other metal-rich compounds of Fe are left out in r²SCAN+U, and one of them might lower the mixture."]}, "run_times": {"this_calculation": ["The learned potential PET-OMat, first guess at the structure, which DFT may not use (20 atoms): 8 s on 4 vCPUs (Intel Xeon).", "The learned potential PET-OMat, screening and relaxations of candidate slabs, 4 runs (at most 96 atoms): from 90 s (1 face) to 8.7 min (14 faces) on 16 vCPUs, summing to 14 min.", "r²SCAN+U relaxation in a fixed cell, 8 runs (spin-polarised): from 13 min (20 atoms, 5×5×5 k-mesh, 6 steps) to 1.7 h (60 atoms, 16 k-points, cell with vacuum, 7 steps) on 16 vCPUs, summing to 5.7 h.", "r²SCAN+U relaxation in a fixed cell (40 atoms, 16 k-points, spin-polarised, cell with vacuum, 7 steps): 41 min on 32 vCPUs (Intel Xeon).", "r²SCAN+U single point, 11 runs (spin-polarised): from 59 s (20 atoms, 120 k-points) to 18 min (60 atoms, 20 k-points, cell with vacuum) on 16 vCPUs, summing to 65 min.", "r²SCAN+U single point (60 atoms, 25 k-points, spin-polarised, cell with vacuum): 14 min on 32 vCPUs (AMD EPYC).", "r²SCAN+U single point with band energies, 3 runs (spin-polarised): from 15 s (20 atoms, 30 k-points, bands at 1 k-point) to 35 min (60 atoms, 20 k-points, bands at 29 k-points, cell with vacuum) on 16 vCPUs, summing to 36 min.", "r²SCAN+U single point with band energies, 2 runs (60 atoms, spin-polarised, cell with vacuum): 15 min (20 k-points, bands at 29 k-points) and 36 min (25 k-points, bands at 38 k-points) on 32 vCPUs (Intel Xeon).", "HSE06 single point with band energies (20 atoms, 30 k-points, bands at 2 k-points, spin-polarised): 8.0 min on 16 vCPUs (Intel Xeon).", "HSE06 single point, 3 runs (40 atoms, spin-polarised, cell with vacuum): from 81 min to 86 min (both of those: 6 k-points) on 16 vCPUs (Intel Xeon), summing to 4.2 h.", "r²SCAN+U single point, with its SCF unconverged (60 atoms, 25 k-points, spin-polarised, cell with vacuum): 67 min on 16 vCPUs (Intel Xeon).", "r²SCAN+U single point, unfinished (60 atoms, 25 k-points, spin-polarised, cell with vacuum): 5.0 h on 32 vCPUs (Intel Xeon).", "r²SCAN+U relaxation in a fixed cell, with its SCF unconverged (40 atoms, 16 k-points, spin-polarised, cell with vacuum): 14 min on 16 vCPUs (Intel Xeon).", "HSE06 single point, with its SCF unconverged (40 atoms, 9 k-points, spin-polarised, cell with vacuum): 6.3 min on 16 vCPUs (Intel Xeon).", "Together these used 430 vCPU-hours."]}}